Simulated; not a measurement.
{"formula": "CsRbSe3", "space_group": "Cmc2_1", "property": "refractive index and optical absorption", "method": {"name": "r²SCAN+rVV10 by independent particles, moved to HSE06's gap, without excitons, local fields, phonons or spin–orbit coupling", "program": "dft", "known_error": "In our tests on 54 crystals with direct gaps over 1.2 eV, it missed the refractive index measured below the gap by 3% on average, while Abbe numbers were about a quarter too high, and absorption near the edge was often only half the measured."}, "notes": ["Local fields, which are strong in a molecule or a molecular ion, would lower the index most along its bonds, and can halve the birefringence.", "The onsets share the error of HSE06's gap. In our tests on 150 semiconductors to which it gave 1 to 4 eV, HSE06 missed the measured gap by 0.3 eV on average, and was up to about 1 eV too narrow in ionic ones.", "Coordinates of k are in the reciprocal axes of the conventional cell."], "caution": "The crystal's structure or ground state is in some doubt; see the notes after the results.", "values": {"refractive_index_at_long_wavelengths": 2.22, "electronic_permittivity": 4.92, "refractive_index_at_589_nm": 2.61, "refractive_index_at_589_nm_by_polarisation": {"along a": 3.06, "along b": 2.14, "along c": 2.54}, "birefringence_at_long_wavelengths": 0.526, "birefringence_at_589_nm": 0.92, "abbe_number": null, "onset_of_direct_absorption_at_1_per_μm_eV": 1.83, "onset_above_band_gap_eV": 0.13, "onset_of_direct_absorption_at_10_per_μm_eV": 2.47, "direct_absorption_at_589_nm_per_μm": 4.6, "efficiency_of_an_ideal_solar_cell_0.5_μm_thick_by_direct_absorption_percent": 23.8}, "structure": {"cell": {"a": 8.02, "b": 10.935, "c": 7.973}, "sites": [["Cs", "4a", 0, 0.0692, 0], ["Rb", "4a", 0, 0.4014, 0.2182], ["Se", "4a", 0, 0.2882, 0.6657], ["Se", "8b", 0.2313, 0.3331, 0.8427]], "relaxed_in": "r²SCAN+rVV10", "starting_structure": "a calculated one, made by putting other elements into a structure from the Materials Project or the Crystallography Open Database and relaxing it with the learned potential PET-OMat"}, "ground_state": {"method": "r²SCAN+rVV10", "program": "dft", "energy_above_hull_meV_per_atom": 0, "magnetic_order": "none"}, "notes_on_the_results": {"notes": ["Every transition is moved up by 0.62 eV, which makes the least direct gap 1.79 eV, as in HSE06. The band gap in HSE06 is 1.70 eV, and without phonons nothing is absorbed between the two.", "The transition across r²SCAN+rVV10's least direct gap, at the zone-boundary point k = (0, 1, 0), is weak: its Kane energy 2|p|²/m is 0.19 eV, as a mean over polarisations (0.00 along a, 0.00 along b and 0.56 along c). The first transition at that point whose mean Kane energy is 1 eV or more lies 2.27 eV higher.", "Some polarisation reaches 1 per μm at 1.80 eV, and at 2.09 eV all of them do, a spread of 0.30 eV. By axis, it is first reached at 1.93 eV along a, 2.09 eV along b and 1.80 eV along c.", "Up to 9 eV, the mean ε₂, smoothed by 0.1 eV, has peaks of 3.5 at 3.9 eV and 5.9 at 6.0 eV.", "Light of 589 nm lies above the direct gap, so the index there is the real part of a complex one, which we haven't tested and which can change fast with the wavelength. The mean index doesn't rise from 656 nm to 486, where it is 2.53 and 2.48, so it has no Abbe number.", "Sunlight (AM1.5G) offers 22.5 mA/cm² above the band gap of 1.70 eV, of which a film 500 nm thick on a mirror, with no reflection at its front, absorbs 18.5 by direct transitions. With only the radiative loss of a perfect absorber with that gap, a film's efficiency would be 23.8%.", "The remaining notes are on the crystal's structure and ground state.", "Learned potentials relaxed some other structures of this formula and put them higher, and DFT didn't calculate them, so one may still be lower.", "At its size, the gap in r²SCAN+rVV10 is typically 20 to 40% too narrow, by our tests, and can be under half the real one."]}, "run_times": {"this_property": ["HSE06 single point with band energies (10 atoms, 48 k-points, bands at 5 k-points): 40 s on 16 vCPUs (Intel Xeon).", "r²SCAN+rVV10 single point with independent-particle optics (10 atoms, 48 k-points, 126 bands, k·p interpolation between the k-points): 1.8 min on 4 vCPUs (Intel Xeon).", "r²SCAN+rVV10 single point with independent-particle optics (10 atoms, 48 k-points, 1 k-point for the optics, 18 empty bands): 57 s on 4 vCPUs (Intel Xeon).", "Together these used 22 vCPU-minutes."]}}